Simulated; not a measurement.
{"material": "amorphous AlGaO₃ on GaAs", "family": "amorphous insulators on silicon, germanium and other cubic channels", "design": {"channel": "GaAs", "host": "Al", "guest": "Ga", "share": 0.5, "nitrogen": 0}, "what": "one periodic stack of amorphous AlGaO₃ and GaAs(001), with two interfaces", "formula": "Al31Ga79As40O105", "method": "A stack is periodic, with two abrupt interfaces on GaAs(001), and has no native oxide, interlayer, hydrogen or fixed charge. Both of the channel's faces end in Ga. The insulator has just enough extra anions to take the electrons of the faces' cut bonds. The insulator was melted and quenched between the faces by the learned potential PET-MAD, with every mass set to 25 u, under restraints that keep the channel whole, its back bonds free of anions, the anions apart and the film unpolarised. Then r²SCAN relaxed it for up to about eight steps at one k-point, with the channel's inner planes held, and lined up the two sides by the potentials at their atoms. The insulator's edges are medians over 6 cells of the glass alone, which PET-MAD quenched and r²SCAN relaxed. They are from PBE0 with 1/ε∞ of exact exchange, in one snapshot of PET-MAD's zero-point and 300 K vibrations. The channel's edges are HSE06's at r²SCAN's lattice, with the valence edge raised as spin–orbit coupling raises r²SCAN's. The code is our DFT code, but for the channel's lattice and spin–orbit shift and the glass's ε∞, which are VASP's.", "check_against_measurements": {"summary": "This method failed its check, against internal photoemission from one group on 12 channels and photoemission from seven groups on silicon. Between channels, a change in the insulator's conduction edge over the channel's valence edge was 0.68 eV off (root mean square), where 0.5 was allowed and predicting no change gives 0.70. A change of insulator was 0.69 eV off for electrons, against 0.64, and 0.87 for holes, against 0.92. Without silica, both were about twice as far off as predicting no change. Against internal photoemission, the conduction edges of insulators other than silica lay 0.5 eV too low on silicon, on average, and 0.5 eV too high on germanium. Barriers for holes were 0.7 eV too high on average, and Al₂O₃'s and HfO₂'s on silicon 0.9 to 2.3 eV too high. Nine of the alloy channels weren't compared, SiGe among them. The channel's gap, which the barrier for electrons subtracts, is unchecked, as are the density, the permittivity and the bonds.", "properties": {}}, "caveats": ["The potential feels no long-range field, and it sets where the ions near the interface end up, and so the interface's dipole. Melting eight pairs again in r²SCAN moved their mean barriers by up to 0.7 eV, and the standard errors leave that out.", "A stack has a gap if r²SCAN gives it over 0.3 eV at its one k-point. The others are averaged in, and the mean is unsound if they are the majority.", "By our own rule, a cell is partly crystallised if its cations' strongest Bragg peak is over half a perfect crystal's. Glassy ones have 0.15 to 0.4 of it, and some lie between.", "The hybrid's gaps of these glasses can miss those of real films by about 2 eV either way. Silica's is 9.9 eV against a measured 8.9 (Afanas'ev and Stesmans, 2000)."], "against_photoemission": "This very pair wasn't compared. In the check's Al₂O₃ on GaAs, the insulator's conduction edge over the channel's valence edge is 0.12 eV below one group's measured value, and the barrier for holes is 1.19 eV above what follows from that group's gap of the insulator. In the check's AlLaO₃ on GaAs, the insulator's conduction edge over the channel's valence edge is 0.48 eV above one group's measured value, and the barrier for holes is 0.13 eV below what follows from that group's gap of the insulator. This design may miss by another amount.", "this_stack": {"electron_barrier_ev": 0.415, "hole_barrier_ev": 4.18, "r2scan_gap_at_one_k_point_ev": 1.102}, "mean_of_all_stacks": {"electron_barrier_ev": 0.803, "hole_barrier_ev": 3.793, "percent_with_a_gap": 90.0}, "partly_crystallised": false, "strongest_bragg_peak_of_the_cations": 0.19, "mean_atom_of_the_channel_faces": {"bonds_to_insulator_anions": 2.125, "bonds_to_insulator_cations": 0.25, "bonds_along_the_face": 0.0, "share_with_under_four_bonds": 0.0}, "largest_force_left_ev_angstrom": 0.083, "quench_ps": 14.1, "structure_from_learned_potential": {"lattice_angstrom": [[11.336, 0.0, 0.0], [0.0, 11.336, 0.0], [0.0, 0.0, 31.279]], "sites_fractional": [["Ga", 0.0328, 0.0365, 0.4688], ["Ga", 0.2426, 0.2532, 0.4559], ["Ga", 0.9716, 0.4708, 0.456], ["Ga", 0.2828, 0.7719, 0.4501], ["Ga", 0.4798, 0.9836, 0.4622], ["Ga", 0.7746, 0.2627, 0.4482], ["Ga", 0.5196, 0.5198, 0.455], ["Ga", 0.7399, 0.7397, 0.442], ["As", 0.1264, 0.3828, 0.4105], ["As", 0.3738, 0.1242, 0.4129], ["As", 0.1201, 0.88, 0.4142], ["As", 0.3816, 0.6233, 0.4076], ["As", 0.6212, 0.3724, 0.4094], ["As", 0.889, 0.119, 0.4094], ["As", 0.6165, 0.8847, 0.4079], ["As", 0.8797, 0.6157, 0.4059], ["Ga", 0.0018, 0.2503, 0.3636], ["Ga", 0.2474, 0.9996, 0.3656], ["Ga", 0.0035, 0.7526, 0.3646], ["Ga", 0.2508, 0.5019, 0.3629], ["Ga", 0.4959, 0.2465, 0.3644], ["Ga", 0.7529, 0.0016, 0.3642], ["Ga", 0.5024, 0.7546, 0.3621], ["Ga", 0.7476, 0.4969, 0.3624], ["As", 0.125, 0.125, 0.3171], ["As", 0.375, 0.375, 0.3171], ["As", 0.125, 0.625, 0.3171], ["As", 0.375, 0.875, 0.3171], ["As", 0.625, 0.125, 0.3171], ["As", 0.875, 0.375, 0.3171], ["As", 0.625, 0.625, 0.3171], ["As", 0.875, 0.875, 0.3171], ["Ga", 0.0, 0.0, 0.2718], ["Ga", 0.25, 0.25, 0.2718], ["Ga", 0.0, 0.5, 0.2718], ["Ga", 0.25, 0.75, 0.2718], ["Ga", 0.5, 0.0, 0.2718], ["Ga", 0.75, 0.25, 0.2718], ["Ga", 0.5, 0.5, 0.2718], ["Ga", 0.75, 0.75, 0.2718], ["As", 0.125, 0.375, 0.2265], ["As", 0.375, 0.125, 0.2265], ["As", 0.125, 0.875, 0.2265], ["As", 0.375, 0.625, 0.2265], ["As", 0.625, 0.375, 0.2265], ["As", 0.875, 0.125, 0.2265], ["As", 0.625, 0.875, 0.2265], ["As", 0.875, 0.625, 0.2265], ["Ga", 0.0, 0.25, 0.1812], ["Ga", 0.25, 0.0, 0.1812], ["Ga", 0.0, 0.75, 0.1812], ["Ga", 0.25, 0.5, 0.1812], ["Ga", 0.5, 0.25, 0.1812], ["Ga", 0.75, 0.0, 0.1812], ["Ga", 0.5, 0.75, 0.1812], ["Ga", 0.75, 0.5, 0.1812], ["As", 0.125, 0.125, 0.1359], ["As", 0.375, 0.375, 0.1359], ["As", 0.125, 0.625, 0.1359], ["As", 0.375, 0.875, 0.1359], ["As", 0.625, 0.125, 0.1359], ["As", 0.875, 0.375, 0.1359], ["As", 0.625, 0.625, 0.1359], ["As", 0.875, 0.875, 0.1359], ["Ga", 0.9985, 0.0059, 0.0895], ["Ga", 0.2571, 0.2484, 0.0895], ["Ga", 0.0041, 0.4967, 0.0948], ["Ga", 0.2537, 0.7469, 0.0915], ["Ga", 0.5044, 0.0026, 0.0874], ["Ga", 0.7536, 0.2434, 0.0873], ["Ga", 0.4942, 0.5062, 0.0884], ["Ga", 0.7423, 0.7572, 0.0913], ["As", 0.1296, 0.3838, 0.0485], ["As", 0.3885, 0.1392, 0.0406], ["As", 0.1276, 0.8765, 0.0478], ["As", 0.3769, 0.6413, 0.0413], ["As", 0.6315, 0.3797, 0.0437], ["As", 0.8865, 0.1238, 0.0359], ["As", 0.6252, 0.8736, 0.0408], ["As", 0.8873, 0.6335, 0.0549], ["Ga", 0.013, 0.2781, 0.997], ["Ga", 0.2704, 0.984, 0.0064], ["Ga", 0.9998, 0.7531, 0.0041], ["Ga", 0.2156, 0.5388, 0.0022], ["Ga", 0.5058, 0.292, 0.989], ["Ga", 0.7813, 0.9643, 0.9924], ["Ga", 0.4844, 0.779, 0.981], ["Ga", 0.7898, 0.4918, 0.0114], ["Ga", 0.8915, 0.5752, 0.5463], ["O", 0.4209, 0.1821, 0.6593], ["Al", 0.4816, 0.8413, 0.7065], ["O", 0.1662, 0.1444, 0.8687], ["Ga", 0.9735, 0.2223, 0.5878], ["O", 0.7077, 0.2042, 0.5002], ["O", 0.0691, 0.0431, 0.7177], ["Ga", 0.1652, 0.8327, 0.5307], ["Ga", 0.27, 0.3314, 0.9358], ["O", 0.1973, 0.8689, 0.5864], ["O", 0.5391, 0.6918, 0.5438], ["O", 0.827, 0.642, 0.7522], ["Al", 0.7893, 0.1023, 0.5326], ["Al", 0.289, 0.0747, 0.8428], ["O", 0.3538, 0.19, 0.9221], ["O", 0.3423, 0.9478, 0.7194], ["O", 0.4034, 0.1759, 0.752], ["Al", 0.5481, 0.4191, 0.8158], ["Al", 0.5045, 0.7818, 0.5863], ["Ga", 0.8547, 0.8643, 0.5281], ["Ga", 0.5684, 0.4154, 0.7231], ["O", 0.635, 0.8142, 0.9497], ["O", 0.5582, 0.9833, 0.7039], ["Ga", 0.089, 0.4039, 0.7952], ["Al", 0.3299, 0.8994, 0.7737], ["Al", 0.7051, 0.0139, 0.7243], ["O", 0.7414, 0.488, 0.5473], ["O", 0.1134, 0.179, 0.4833], ["Al", 0.8291, 0.4738, 0.767], ["O", 0.3293, 0.1273, 0.5742], ["O", 0.3687, 0.3398, 0.6098], ["Al", 0.881, 0.4744, 0.9313], ["Al", 0.3657, 0.0201, 0.9286], ["O", 0.7661, 0.9919, 0.6637], ["Al", 0.6324, 0.4026, 0.9015], ["O", 0.595, 0.5069, 0.9411], ["Ga", 0.7637, 0.4218, 0.6647], ["O", 0.8384, 0.1931, 0.8602], ["Al", 0.9119, 0.0541, 0.6758], ["Ga", 0.3454, 0.3284, 0.7633], ["O", 0.7327, 0.4469, 0.7215], ["Al", 0.4873, 0.6649, 0.7823], ["O", 0.1912, 0.5257, 0.8089], ["O", 0.5768, 0.3172, 0.7727], ["O", 0.4282, 0.9141, 0.5866], ["O", 0.5423, 0.8109, 0.878], ["O", 0.9929, 0.694, 0.8182], ["O", 0.1927, 0.2844, 0.776], ["Ga", 0.1302, 0.1299, 0.7628], ["O", 0.3914, 0.4076, 0.8118], ["Ga", 0.3171, 0.5237, 0.8485], ["O", 0.378, 0.3948, 0.9786], ["Ga", 0.1578, 0.6902, 0.8191], ["Al", 0.4672, 0.0508, 0.5636], ["Ga", 0.0083, 0.1737, 0.8508], ["O", 0.7466, 0.0146, 0.9368], ["Al", 0.8962, 0.621, 0.8535], ["Ga", 0.9892, 0.6501, 0.7541], ["O", 0.6266, 0.7354, 0.8005], ["O", 0.4246, 0.7937, 0.6568], ["Al", 0.0306, 0.2933, 0.6755], ["O", 0.6362, 0.8127, 0.6169], ["Ga", 0.704, 0.3285, 0.5403], ["O", 0.9114, 0.0343, 0.5096], ["Ga", 0.0531, 0.9465, 0.593], ["O", 0.9766, 0.0636, 0.9013], ["O", 0.5844, 0.3037, 0.8581], ["Al", 0.116, 0.1063, 0.9221], ["O", 0.1697, 0.9785, 0.5058], ["O", 0.1044, 0.6623, 0.9726], ["Ga", 0.4264, 0.0833, 0.705], ["Al", 0.8955, 0.2047, 0.7598], ["O", 0.2572, 0.026, 0.6457], ["O", 0.6429, 0.0775, 0.7775], ["O", 0.7945, 0.7038, 0.5447], ["Al", 0.3833, 0.3715, 0.5473], ["O", 0.4114, 0.7581, 0.7479], ["O", 0.6013, 0.5176, 0.8567], ["O", 0.1879, 0.2844, 0.6605], ["O", 0.7812, 0.581, 0.6435], ["O", 0.4176, 0.6546, 0.8331], ["O", 0.2052, 0.6456, 0.8772], ["O", 0.3996, 0.6763, 0.9471], ["O", 0.2062, 0.8092, 0.6661], ["Ga", 0.3104, 0.3993, 0.662], ["Al", 0.1068, 0.4751, 0.5567], ["O", 0.4487, 0.4907, 0.5107], ["Ga", 0.393, 0.8238, 0.8525], ["Ga", 0.2014, 0.1306, 0.5327], ["O", 0.6274, 0.334, 0.6613], ["O", 0.4656, 0.9215, 0.8059], ["Al", 0.3096, 0.8799, 0.6248], ["O", 0.8182, 0.2241, 0.5694], ["Al", 0.2876, 0.1759, 0.6274], ["Ga", 0.5242, 0.1731, 0.7935], ["O", 0.8321, 0.835, 0.4732], ["O", 0.4004, 0.3974, 0.7121], ["O", 0.0067, 0.5722, 0.5899], ["Al", 0.1224, 0.5969, 0.9205], ["O", 0.7914, 0.3974, 0.8964], ["O", 0.2593, 0.8146, 0.815], ["Ga", 0.9481, 0.57, 0.6441], ["O", 0.3987, 0.9203, 0.9735], ["O", 0.0022, 0.837, 0.5522], ["Ga", 0.7712, 0.7295, 0.9415], ["O", 0.9565, 0.1823, 0.6463], ["O", 0.9919, 0.1246, 0.7954], ["O", 0.1398, 0.7106, 0.7518], ["O", 0.5177, 0.0456, 0.9114], ["O", 0.18, 0.4718, 0.9476], ["Al", 0.3976, 0.6401, 0.6456], ["O", 0.4247, 0.1554, 0.8404], ["O", 0.8059, 0.5834, 0.9611], ["O", 0.2408, 0.0335, 0.791], ["O", 0.8774, 0.8273, 0.9724], ["O", 0.9297, 0.409, 0.6582], ["Al", 0.8204, 0.0629, 0.8898], ["O", 0.2732, 0.5646, 0.6672], ["O", 0.5749, 0.2744, 0.9358], ["O", 0.3933, 0.857, 0.4766], ["O", 0.5323, 0.5743, 0.6545], ["O", 0.2118, 0.0205, 0.9519], ["O", 0.0087, 0.3416, 0.8428], ["Ga", 0.1733, 0.676, 0.6954], ["Ga", 0.36, 0.6183, 0.5369], ["Ga", 0.6546, 0.6814, 0.6547], ["O", 0.2403, 0.7041, 0.5076], ["O", 0.6248, 0.7512, 0.7074], ["O", 0.9878, 0.4854, 0.7596], ["O", 0.0725, 0.3387, 0.5762], ["Al", 0.717, 0.7458, 0.753], ["Al", 0.6863, 0.9695, 0.6157], ["O", 0.7453, 0.8947, 0.7602], ["Ga", 0.6362, 0.9343, 0.8081], ["O", 0.0035, 0.9459, 0.6484], ["O", 0.5821, 0.0906, 0.6028], ["Ga", 0.4382, 0.5234, 0.9411], ["O", 0.009, 0.2666, 0.7288], ["O", 0.0821, 0.1021, 0.5764], ["O", 0.8309, 0.1089, 0.723], ["O", 0.3034, 0.2727, 0.5122], ["O", 0.5489, 0.3172, 0.5639], ["O", 0.6485, 0.6178, 0.4722], ["Ga", 0.5367, 0.2533, 0.6206], ["O", 0.904, 0.3926, 0.9787], ["O", 0.3602, 0.4383, 0.8966], ["O", 0.2611, 0.4892, 0.5548], ["O", 0.5235, 0.0435, 0.5133], ["O", 0.8582, 0.3747, 0.4772], ["Ga", 0.1492, 0.9527, 0.6819], ["O", 0.0169, 0.5271, 0.5118], ["O", 0.5509, 0.5319, 0.7679], ["O", 0.3722, 0.6851, 0.5927], ["O", 0.7788, 0.6993, 0.8814], ["Ga", 0.6218, 0.6765, 0.8592], ["Al", 0.6667, 0.6229, 0.5277], ["Al", 0.4965, 0.1991, 0.892], ["O", 0.3202, 0.9557, 0.8792], ["O", 0.0152, 0.6441, 0.6881], ["Al", 0.6224, 0.9311, 0.9078], ["O", 0.9772, 0.5637, 0.8997], ["O", 0.8294, 0.5061, 0.8244], ["O", 0.7643, 0.9717, 0.5654], ["Al", 0.8441, 0.3482, 0.8435], ["O", 0.1134, 0.2431, 0.9502], ["O", 0.7147, 0.966, 0.8604], ["O", 0.823, 0.3191, 0.7864]]}, "structure_after_r2scan": {"lattice_angstrom": [[11.336, 0.0, 0.0], [0.0, 11.336, 0.0], [0.0, 0.0, 31.279]], "sites_fractional": [["Ga", 0.0266, 0.034, 0.4679], ["Ga", 0.2387, 0.2492, 0.4557], ["Ga", 0.9691, 0.4682, 0.4539], ["Ga", 0.2786, 0.7673, 0.4478], ["Ga", 0.4765, 0.9793, 0.4616], ["Ga", 0.7708, 0.2583, 0.4468], ["Ga", 0.5133, 0.5133, 0.4539], ["Ga", 0.7284, 0.7379, 0.4417], ["As", 0.1251, 0.3805, 0.41], ["As", 0.3708, 0.1221, 0.413], ["As", 0.1164, 0.8769, 0.4137], ["As", 0.3784, 0.6193, 0.4065], ["As", 0.6185, 0.369, 0.4089], ["As", 0.8864, 0.1155, 0.4087], ["As", 0.6104, 0.8829, 0.4062], ["As", 0.8762, 0.6184, 0.4071], ["Ga", 0.0004, 0.2486, 0.3634], ["Ga", 0.2458, 0.9977, 0.3655], ["Ga", 0.001, 0.7508, 0.364], ["Ga", 0.2484, 0.4991, 0.3622], ["Ga", 0.4932, 0.2439, 0.364], ["Ga", 0.7502, 0.9988, 0.3636], ["Ga", 0.499, 0.7512, 0.3612], ["Ga", 0.7466, 0.4964, 0.3629], ["As", 0.125, 0.125, 0.3171], ["As", 0.375, 0.375, 0.3171], ["As", 0.125, 0.625, 0.3171], ["As", 0.375, 0.875, 0.3171], ["As", 0.625, 0.125, 0.3171], ["As", 0.875, 0.375, 0.3171], ["As", 0.625, 0.625, 0.3171], ["As", 0.875, 0.875, 0.3171], ["Ga", 0.0, 0.0, 0.2718], ["Ga", 0.25, 0.25, 0.2718], ["Ga", 0.0, 0.5, 0.2718], ["Ga", 0.25, 0.75, 0.2718], ["Ga", 0.5, 0.0, 0.2718], ["Ga", 0.75, 0.25, 0.2718], ["Ga", 0.5, 0.5, 0.2718], ["Ga", 0.75, 0.75, 0.2718], ["As", 0.125, 0.375, 0.2265], ["As", 0.375, 0.125, 0.2265], ["As", 0.125, 0.875, 0.2265], ["As", 0.375, 0.625, 0.2265], ["As", 0.625, 0.375, 0.2265], ["As", 0.875, 0.125, 0.2265], ["As", 0.625, 0.875, 0.2265], ["As", 0.875, 0.625, 0.2265], ["Ga", 0.0, 0.25, 0.1812], ["Ga", 0.25, 0.0, 0.1812], ["Ga", 0.0, 0.75, 0.1812], ["Ga", 0.25, 0.5, 0.1812], ["Ga", 0.5, 0.25, 0.1812], ["Ga", 0.75, 0.0, 0.1812], ["Ga", 0.5, 0.75, 0.1812], ["Ga", 0.75, 0.5, 0.1812], ["As", 0.125, 0.125, 0.1359], ["As", 0.375, 0.375, 0.1359], ["As", 0.125, 0.625, 0.1359], ["As", 0.375, 0.875, 0.1359], ["As", 0.625, 0.125, 0.1359], ["As", 0.875, 0.375, 0.1359], ["As", 0.625, 0.625, 0.1359], ["As", 0.875, 0.875, 0.1359], ["Ga", 0.9975, 0.0047, 0.0895], ["Ga", 0.2567, 0.2476, 0.0894], ["Ga", 0.0038, 0.4965, 0.0946], ["Ga", 0.2529, 0.7464, 0.0911], ["Ga", 0.5049, 0.0004, 0.0873], ["Ga", 0.7529, 0.2424, 0.0875], ["Ga", 0.4953, 0.5041, 0.0883], ["Ga", 0.7419, 0.757, 0.0911], ["As", 0.126, 0.3793, 0.0478], ["As", 0.3838, 0.1323, 0.0398], ["As", 0.1215, 0.8706, 0.0474], ["As", 0.3721, 0.6342, 0.0403], ["As", 0.6265, 0.3735, 0.0431], ["As", 0.8818, 0.1179, 0.0352], ["As", 0.6206, 0.8674, 0.0398], ["As", 0.8829, 0.629, 0.0539], ["Ga", 0.0073, 0.271, 0.9972], ["Ga", 0.2641, 0.9758, 0.006], ["Ga", 0.9941, 0.7468, 0.003], ["Ga", 0.2078, 0.5329, 0.0011], ["Ga", 0.4971, 0.2796, 0.9897], ["Ga", 0.7747, 0.9566, 0.9919], ["Ga", 0.4725, 0.7648, 0.9804], ["Ga", 0.7851, 0.4851, 0.0114], ["Ga", 0.8825, 0.5594, 0.5445], ["O", 0.4006, 0.1694, 0.658], ["Al", 0.4699, 0.8253, 0.7057], ["O", 0.1547, 0.129, 0.8678], ["Ga", 0.965, 0.2091, 0.5868], ["O", 0.7042, 0.1969, 0.4984], ["O", 0.0559, 0.0223, 0.7164], ["Ga", 0.1592, 0.8258, 0.5283], ["Ga", 0.2601, 0.3189, 0.9363], ["O", 0.187, 0.8546, 0.5848], ["O", 0.5308, 0.6818, 0.543], ["O", 0.8169, 0.6246, 0.7508], ["Al", 0.7824, 0.0929, 0.5313], ["Al", 0.2771, 0.0599, 0.8421], ["O", 0.3423, 0.1758, 0.9212], ["O", 0.333, 0.9309, 0.7188], ["O", 0.3944, 0.1602, 0.7509], ["Al", 0.536, 0.4025, 0.8163], ["Al", 0.4953, 0.7709, 0.5853], ["Ga", 0.8447, 0.8545, 0.5285], ["Ga", 0.5581, 0.3956, 0.7245], ["O", 0.6242, 0.7995, 0.9482], ["O", 0.5469, 0.968, 0.702], ["Ga", 0.0785, 0.3872, 0.7952], ["Al", 0.3198, 0.8837, 0.7731], ["Al", 0.6936, 0.9971, 0.7235], ["O", 0.7317, 0.4764, 0.5446], ["O", 0.1091, 0.1747, 0.4822], ["Al", 0.8188, 0.4573, 0.7667], ["O", 0.3203, 0.1188, 0.5752], ["O", 0.3731, 0.3447, 0.6092], ["Al", 0.8701, 0.4625, 0.9308], ["Al", 0.3546, 0.0058, 0.9279], ["O", 0.7568, 0.9758, 0.6632], ["Al", 0.6216, 0.3862, 0.9019], ["O", 0.5841, 0.493, 0.9401], ["Ga", 0.7501, 0.4075, 0.6647], ["O", 0.8257, 0.1773, 0.8587], ["Al", 0.9019, 0.0378, 0.6756], ["Ga", 0.3341, 0.3107, 0.7637], ["O", 0.7214, 0.4298, 0.7215], ["Al", 0.4765, 0.6482, 0.7822], ["O", 0.1806, 0.509, 0.8079], ["O", 0.5662, 0.2994, 0.7736], ["O", 0.4174, 0.9026, 0.5861], ["O", 0.5327, 0.7971, 0.8762], ["O", 0.9823, 0.6769, 0.8164], ["O", 0.1807, 0.2678, 0.7747], ["Ga", 0.117, 0.1119, 0.7616], ["O", 0.3795, 0.3915, 0.8116], ["Ga", 0.3051, 0.5085, 0.8485], ["O", 0.3692, 0.3823, 0.978], ["Ga", 0.147, 0.6739, 0.8178], ["Al", 0.457, 0.0405, 0.564], ["Ga", 0.9964, 0.1573, 0.8504], ["O", 0.7354, 0.0022, 0.9359], ["Al", 0.8858, 0.6065, 0.8527], ["Ga", 0.9794, 0.6311, 0.753], ["O", 0.6163, 0.7187, 0.7998], ["O", 0.4134, 0.7771, 0.6559], ["Al", 0.0186, 0.2763, 0.6745], ["O", 0.6271, 0.8029, 0.6155], ["Ga", 0.6937, 0.3167, 0.5398], ["O", 0.9096, 0.0309, 0.5103], ["Ga", 0.0451, 0.9351, 0.5911], ["O", 0.9656, 0.051, 0.901], ["O", 0.5727, 0.2879, 0.8582], ["Al", 0.1061, 0.0946, 0.9219], ["O", 0.1647, 0.9737, 0.5054], ["O", 0.0975, 0.6552, 0.9711], ["Ga", 0.4142, 0.0679, 0.7036], ["Al", 0.884, 0.1879, 0.7594], ["O", 0.2435, 0.0022, 0.6456], ["O", 0.6304, 0.0585, 0.7765], ["O", 0.7896, 0.691, 0.5421], ["Al", 0.379, 0.3645, 0.547], ["O", 0.4024, 0.7416, 0.7474], ["O", 0.591, 0.5018, 0.8561], ["O", 0.1763, 0.2676, 0.6578], ["O", 0.7712, 0.5661, 0.6434], ["O", 0.4063, 0.6386, 0.8326], ["O", 0.1936, 0.6311, 0.8758], ["O", 0.3907, 0.6643, 0.944], ["O", 0.1932, 0.7869, 0.6643], ["Ga", 0.3043, 0.3792, 0.6614], ["Al", 0.0982, 0.4634, 0.5554], ["O", 0.4402, 0.483, 0.5095], ["Ga", 0.3809, 0.808, 0.8522], ["Ga", 0.1953, 0.125, 0.5319], ["O", 0.6146, 0.3184, 0.6613], ["O", 0.4544, 0.9052, 0.8051], ["Al", 0.2984, 0.8579, 0.6234], ["O", 0.8091, 0.2142, 0.5689], ["Al", 0.2653, 0.1486, 0.6278], ["Ga", 0.5132, 0.1544, 0.7934], ["O", 0.7954, 0.8476, 0.4752], ["O", 0.39, 0.3804, 0.7123], ["O", 0.9948, 0.5552, 0.5891], ["Al", 0.1122, 0.585, 0.92], ["O", 0.7813, 0.3824, 0.8961], ["O", 0.2479, 0.7986, 0.8137], ["Ga", 0.9367, 0.5517, 0.6433], ["O", 0.3892, 0.908, 0.9727], ["O", 0.9946, 0.8282, 0.5492], ["Ga", 0.7633, 0.72, 0.9412], ["O", 0.9461, 0.1651, 0.6452], ["O", 0.9804, 0.1075, 0.7947], ["O", 0.1305, 0.6911, 0.7504], ["O", 0.5065, 0.0302, 0.9098], ["O", 0.1711, 0.4614, 0.947], ["Al", 0.3868, 0.6238, 0.6426], ["O", 0.4128, 0.1401, 0.8397], ["O", 0.7956, 0.5729, 0.9599], ["O", 0.2297, 0.018, 0.7901], ["O", 0.8701, 0.8194, 0.9709], ["O", 0.9163, 0.3911, 0.6575], ["Al", 0.8092, 0.0484, 0.8891], ["O", 0.2661, 0.5457, 0.6658], ["O", 0.5636, 0.2598, 0.9359], ["O", 0.39, 0.8513, 0.4741], ["O", 0.5249, 0.5636, 0.6473], ["O", 0.2015, 0.0072, 0.9513], ["O", 0.9975, 0.3249, 0.8421], ["Ga", 0.1652, 0.6541, 0.6945], ["Ga", 0.3486, 0.6088, 0.535], ["Ga", 0.6452, 0.6693, 0.6526], ["O", 0.2343, 0.6979, 0.5047], ["O", 0.6131, 0.7336, 0.7061], ["O", 0.9779, 0.4664, 0.7583], ["O", 0.0628, 0.3256, 0.5733], ["Al", 0.7057, 0.7275, 0.7519], ["Al", 0.6763, 0.9601, 0.6152], ["O", 0.7336, 0.8766, 0.7585], ["Ga", 0.6257, 0.9152, 0.8075], ["O", 0.9906, 0.9292, 0.6461], ["O", 0.5702, 0.0801, 0.6035], ["Ga", 0.4275, 0.5102, 0.9407], ["O", 0.9987, 0.2452, 0.7275], ["O", 0.0813, 0.0927, 0.5782], ["O", 0.8187, 0.0931, 0.7225], ["O", 0.2994, 0.2635, 0.5124], ["O", 0.5405, 0.3037, 0.5621], ["O", 0.6409, 0.6118, 0.4707], ["Ga", 0.5202, 0.2454, 0.6197], ["O", 0.8972, 0.3842, 0.9784], ["O", 0.3494, 0.4233, 0.8961], ["O", 0.2522, 0.4793, 0.5535], ["O", 0.5155, 0.0353, 0.514], ["O", 0.8566, 0.3705, 0.474], ["Ga", 0.1333, 0.9285, 0.6807], ["O", 0.0115, 0.5192, 0.5108], ["O", 0.5392, 0.5149, 0.7676], ["O", 0.3581, 0.6781, 0.5908], ["O", 0.7694, 0.6858, 0.8804], ["Ga", 0.6117, 0.6606, 0.8596], ["Al", 0.6583, 0.6138, 0.5263], ["Al", 0.4848, 0.1842, 0.8923], ["O", 0.3085, 0.9406, 0.8782], ["O", 0.0067, 0.6231, 0.6873], ["Al", 0.6121, 0.9167, 0.9073], ["O", 0.9674, 0.5498, 0.8986], ["O", 0.8199, 0.4906, 0.8237], ["O", 0.757, 0.9641, 0.5654], ["Al", 0.8329, 0.3328, 0.8432], ["O", 0.1056, 0.2326, 0.9494], ["O", 0.7051, 0.9504, 0.8595], ["O", 0.8131, 0.3032, 0.7858]]}, "definitions": "The barrier for holes is the channel's valence edge less the insulator's, and that for electrons is the insulator's conduction edge less the channel's. By our own rule, the glass's valence edge passes over one filled level for every 20 anions, which in oxides usually puts it 0.2 to 0.7 eV under the highest, and with nitrogen can put it further. Its conduction edge passes over up to as many empty levels that are spread over fewer than ten atoms.", "run_times": ["r²SCAN and HSE06 on the channel's crystal in our DFT code (8 atoms): 46 s on 16 vCPUs (Intel Xeon).", "melt, quench and vibrations of the glass with PET-MAD, 6 runs (125 atoms): 2,563 to 3,198 s each on 4 vCPUs (AMD EPYC).", "r²SCAN relaxation of the glass in our DFT code, 6 runs (125 atoms): 83 to 258 s each on 16 vCPUs (AMD EPYC).", "levels of the glass in our DFT code, once with HSE06 and twice with dielectric-dependent PBE0, 6 runs (125 atoms): 264 to 330 s each on 16 vCPUs (AMD EPYC).", "melt and quench of the insulator on the channel with PET-MAD, 10 runs (255 atoms): 643 to 1,716 s each on 16 vCPUs (AMD EPYC, Intel Xeon).", "r²SCAN relaxation of the stack in our DFT code, 10 runs (255 atoms): 198 to 668 s each on 16 vCPUs (AMD EPYC, Intel Xeon)."]}